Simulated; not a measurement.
{"material": "amorphous SiO₂/largely crystalline HfO₂ with an oxide layer of 75% Pa and 25% Ga", "family": "dipole layers between amorphous silica and largely crystalline hafnia", "design": {"dopant": "Pa", "codopant": "Ga", "share": 25}, "added_cations_1e14_per_cm2": {"Ga": 1.81, "Pa": 5.44}, "method": "Learned potentials made this structure. NEP89 quenched the two films, and PET-MAD relaxed them, and then, with every mass set to 25 u, melted the middle of the stack at 5000 K, held it at 3200 K for 4.5 ps, cooled it to 1400 K in 9 ps and then to 100 K, and relaxed it. r²SCAN at 500 eV (PAW, Γ point, dipole correction) then relaxed it for up to 12 steps, towards 0.12 eV/Å. Atoms tagged 0 stayed where the potentials put them, and those tagged 2 moved as one body. The undoped stacks' and crystalline oxides' values were calculated beforehand in the DFT code, with the same PAW files. A threshold shift is the vacuum step of a blank, which is the same stack with a layer of HfO₂, less this stack's.", "check_against_measurements": "This method missed its check: for six elements, differences between mean shifts were 0.32 V off, where 0.25 was allowed and predicting no change gives 0.44. That supports a large change's direction, and not its size. The other quantities are unchecked. No measured shift was compared for Ga. No measured shift was compared for Pa.", "limits": "There is no silicon channel, gate metal or fixed charge, and the layer was put at the interface by hand. The potentials have no explicit long-range electrostatics. PET-MAD's energies favour large dipoles more than r²SCAN's do, so it probably exaggerates differences between layers. The slab's free faces can set its gap. The melt's height is fixed by an assumed volume for each oxide, which the added thickness mostly repeats.", "note": "This is one small glass. Its step scatters from glass to glass by 0.6 to 1.2 V, depending on the layer, so only the mean of many is a prediction. A state's shares are as the DFT code divides it among the atoms, and another division would give other shares.", "zero_of_the_shifts": "The blank only adds HfO₂ to HfO₂, which should shift nothing, yet its vacuum step lies 0.26 ± 0.05 V from that of the stack with no layer, for an unknown cause. So the zero of these shifts is unsure by about that much, and those from the blank were mostly more negative than the measured ones. This layer's mean shift is negative from the blank and positive from the stack with no layer, so the calculation doesn't show which way it moves a threshold.", "threshold_shift_of_all_cells_V": {"mean": -0.136, "standard_error": 0.065, "cells": 128, "mean_from_the_stack_with_no_layer": 0.129}, "r2SCAN": {"vacuum_step_hafnia_less_silica_eV": -0.919, "slab_gap_eV": 3.067, "highest_filled_state_shares": {"O": 0.94, "Si": 0.0, "Hf": 0.04, "Ga": 0.0, "Pa": 0.01}, "lowest_empty_state_shares": {"O": 0.11, "Si": 0.0, "Hf": 0.01, "Ga": 0.0, "Pa": 0.88}, "threshold_shift_V": -0.45, "largest_force_left_eV_per_angstrom": 0.117, "dopants": {"Ga": {"effective_coordination_number": 3.47, "oxygen_bond_angstrom": 1.818, "share_of_its_oxygens_on_Si": 0.57, "share_of_its_oxygens_on_Hf": 0.14}, "Pa": {"effective_coordination_number": 5.07, "oxygen_bond_angstrom": 2.181, "share_of_its_oxygens_on_Si": 0.28, "share_of_its_oxygens_on_Hf": 0.48}}, "Si_O_Si_bridges": 43, "oxygens_on_one_Si": 12, "O_O_bonds": 0}, "structure_from_the_learned_potentials": {"cell_angstrom": [10.5, 10.5, 29.0], "elements": "O O Si O O O O Si Si O O Si O O O Si O O Si Si Si O O Si O O O Si O O Si Si O O O O O Si Si O O O Si Si O O Si O O Si O O O O O O O O O Si O Si Si O O O O Si Si O O Si Hf O O O Hf Hf O O O Hf O Hf O Hf Hf O O Hf Hf O O O O Hf O O O O Hf Hf O Hf Hf O O O O O O O O O Hf Hf Hf Hf O O O O O Hf O O Hf O O O O Hf O O O Hf Hf O O O Hf O O O O O O O O O Ga Pa Ga O O O Pa Pa O Pa O O Pa O O O O O O Pa", "tags": "10001011101011000110110111110011001110110101000100010101111001010000100011221212111121222222212221121212211211221112122212211111111212221122122111111111111111111111111111", "positions_angstrom": [[6.939, 8.557, 16.457], [0.514, 7.755, 7.802], [7.578, 5.099, 5.84], [5.448, 2.96, 7.194], [9.775, 3.136, 9.898], [6.96, 9.418, 5.623], [9.783, 0.806, 11.094], [8.289, 6.884, 12.873], [2.686, 0.521, 9.276], [1.35, 4.02, 5.256], [10.463, 8.494, 10.934], [0.034, 3.964, 6.24], [1.314, 1.358, 9.537], [7.058, 7.941, 13.334], [3.249, 5.728, 5.486], [6.077, 6.374, 8.094], [7.47, 6.648, 5.266], [9.708, 6.488, 9.39], [10.208, 1.541, 9.728], [3.808, 7.034, 6.25], [8.335, 0.927, 11.844], [5.836, 4.28, 11.753], [5.039, 7.69, 5.421], [5.626, 7.362, 16.443], [3.319, 7.934, 10.443], [8.896, 2.198, 14.955], [7.259, 0.535, 10.654], [5.106, 4.894, 10.468], [6.71, 7.757, 7.527], [0.316, 5.029, 7.432], [6.972, 10.019, 9.396], [4.314, 9.148, 10.854], [4.504, 6.445, 7.624], [2.979, 3.756, 7.327], [8.119, 2.508, 12.263], [3.4, 10.483, 10.637], [8.143, 7.288, 11.278], [4.164, 3.02, 8.151], [9.138, 7.847, 10.163], [6.544, 5.94, 16.651], [4.05, 3.232, 5.003], [1.904, 6.026, 9.266], [5.555, 2.891, 5.588], [0.597, 7.874, 12.318], [9.461, 0.794, 8.434], [3.743, 1.508, 8.56], [9.966, 0.881, 6.905], [5.603, 9.222, 9.853], [0.534, 10.145, 6.592], [2.902, 4.169, 5.736], [2.411, 9.718, 8.331], [6.023, 5.996, 9.67], [6.595, 4.036, 5.076], [4.174, 6.341, 16.314], [0.008, 2.388, 6.628], [4.97, 8.042, 14.952], [9.39, 9.398, 15.704], [3.707, 5.465, 11.021], [4.746, 8.89, 12.402], [0.559, 6.25, 8.443], [9.084, 4.483, 5.674], [5.755, 8.81, 13.687], [1.488, 8.949, 7.246], [4.668, 3.73, 9.471], [8.576, 0.774, 6.094], [6.12, 1.372, 5.413], [6.996, 5.216, 7.375], [7.029, 0.372, 6.349], [2.583, 6.523, 10.645], [2.605, 8.134, 6.36], [6.599, 0.377, 7.973], [6.583, 7.89, 5.903], [1.532, 1.773, 17.993], [8.348, 0.082, 13.198], [6.529, 5.603, 23.989], [1.61, 0.355, 22.183], [4.279, 3.875, 19.898], [2.721, 9.102, 22.465], [9.679, 5.535, 16.543], [9.387, 3.853, 21.984], [3.298, 2.541, 16.581], [1.719, 3.143, 14.923], [5.976, 10.296, 14.263], [9.733, 3.766, 19.806], [4.087, 2.105, 23.953], [1.592, 9.128, 18.794], [0.134, 0.352, 23.57], [4.14, 0.356, 21.989], [9.335, 2.104, 23.944], [2.724, 2.105, 22.473], [7.971, 5.602, 22.461], [9.334, 5.608, 23.94], [6.53, 9.098, 23.989], [3.008, 2.209, 20.172], [1.278, 2.103, 23.997], [5.385, 0.349, 23.574], [4.137, 3.852, 21.989], [1.242, 7.382, 15.846], [2.871, 0.219, 18.362], [6.856, 3.85, 22.182], [4.219, 7.328, 19.85], [5.384, 7.35, 23.567], [8.199, 6.226, 14.503], [5.385, 3.851, 23.575], [7.973, 2.102, 22.466], [8.282, 5.566, 20.332], [0.685, 3.758, 18.11], [1.607, 3.853, 22.183], [5.514, 2.135, 20.075], [8.18, 9.085, 20.293], [9.384, 7.352, 21.978], [6.857, 0.351, 22.179], [0.228, 5.651, 19.744], [8.068, 7.286, 18.422], [6.933, 1.973, 18.59], [0.132, 3.853, 23.572], [6.803, 9.125, 18.66], [2.721, 5.604, 22.467], [1.276, 5.605, 23.991], [9.388, 0.356, 21.982], [0.099, 7.706, 18.106], [4.135, 7.35, 21.983], [6.53, 2.099, 23.993], [4.293, 0.409, 19.854], [8.258, 2.035, 20.29], [0.258, 2.009, 19.783], [9.56, 0.321, 19.817], [3.316, 4.501, 18.187], [0.342, 0.108, 18.166], [3.04, 5.61, 20.41], [0.222, 9.083, 20.252], [0.132, 7.352, 23.564], [0.093, 4.032, 14.112], [1.604, 7.353, 22.172], [4.087, 9.1, 23.939], [7.971, 9.101, 22.459], [7.093, 5.427, 18.605], [5.668, 0.307, 18.363], [6.855, 7.352, 22.172], [1.279, 9.099, 23.989], [9.514, 7.357, 19.889], [9.336, 9.103, 23.934], [4.085, 5.605, 23.944], [5.743, 3.752, 18.181], [5.541, 5.691, 19.843], [6.821, 1.8, 16.498], [1.704, 8.519, 13.276], [8.541, 5.165, 12.453], [8.264, 8.968, 9.336], [3.987, 5.773, 13.59], [4.817, 4.094, 13.243], [2.756, 6.958, 14.568], [8.837, 3.837, 11.271], [8.279, 3.759, 18.382], [9.825, 7.465, 13.263], [0.919, 1.827, 16.123], [8.579, 4.125, 14.673], [4.566, 4.107, 16.322], [2.676, 7.406, 18.413], [7.736, 0.377, 15.303], [2.936, 9.098, 20.356], [5.277, 7.779, 18.03], [9.314, 7.483, 16.157], [2.195, 4.892, 15.742], [5.435, 9.041, 20.166], [3.394, 3.11, 13.829], [6.052, 3.939, 14.663], [1.443, 6.514, 11.817], [8.173, 0.254, 18.3], [1.491, 5.669, 17.89]]}, "structure_after_r2SCAN": {"cell_angstrom": [10.5, 10.5, 29.0], "elements": "O O Si O O O O Si Si O O Si O O O Si O O Si Si Si O O Si O O O Si O O Si Si O O O O O Si Si O O O Si Si O O Si O O Si O O O O O O O O O Si O Si Si O O O O Si Si O O Si Hf O O O Hf Hf O O O Hf O Hf O Hf Hf O O Hf Hf O O O O Hf O O O O Hf Hf O Hf Hf O O O O O O O O O Hf Hf Hf Hf O O O O O Hf O O Hf O O O O Hf O O O Hf Hf O O O Hf O O O O O O O O O Ga Pa Ga O O O Pa Pa O Pa O O Pa O O O O O O Pa", "tags": "10001011101011000110110111110011001110110101000100010101111001010000100011221212111121222222212221121212211211221112122212211111111212221122122111111111111111111111111111", "positions_angstrom": [[6.824, 8.341, 16.286], [0.514, 7.755, 7.802], [7.578, 5.099, 5.84], [5.448, 2.96, 7.194], [9.793, 3.103, 9.832], [6.96, 9.418, 5.623], [9.782, 0.799, 11.108], [8.252, 6.817, 12.789], [2.692, 0.518, 9.273], [1.35, 4.02, 5.256], [10.463, 8.469, 10.922], [0.034, 3.964, 6.24], [1.318, 1.339, 9.552], [7.028, 7.884, 13.274], [3.249, 5.728, 5.486], [6.077, 6.374, 8.094], [7.47, 6.648, 5.266], [9.702, 6.482, 9.374], [10.213, 1.51, 9.726], [3.808, 7.034, 6.25], [8.326, 0.923, 11.852], [5.906, 4.215, 11.639], [5.039, 7.69, 5.421], [5.494, 7.128, 16.268], [3.29, 7.952, 10.354], [8.767, 2.072, 15.112], [7.264, 0.555, 10.638], [5.124, 4.914, 10.437], [6.71, 7.757, 7.527], [0.316, 5.029, 7.432], [6.976, 10.026, 9.391], [4.304, 9.138, 10.807], [4.504, 6.445, 7.624], [2.979, 3.756, 7.327], [8.168, 2.525, 12.251], [3.403, 10.486, 10.635], [8.105, 7.299, 11.221], [4.164, 3.02, 8.151], [9.132, 7.848, 10.136], [6.402, 5.718, 16.459], [4.05, 3.232, 5.003], [1.9, 6.0, 9.264], [5.555, 2.891, 5.588], [0.584, 7.851, 12.312], [9.461, 0.794, 8.434], [3.743, 1.508, 8.56], [9.966, 0.881, 6.905], [5.606, 9.227, 9.828], [0.534, 10.145, 6.592], [2.902, 4.169, 5.736], [2.411, 9.718, 8.331], [6.045, 6.014, 9.663], [6.595, 4.036, 5.076], [4.032, 6.132, 16.166], [0.008, 2.388, 6.628], [4.862, 7.83, 14.795], [9.267, 9.2, 15.606], [3.761, 5.529, 11.02], [4.716, 8.82, 12.336], [0.559, 6.25, 8.443], [9.084, 4.483, 5.674], [5.696, 8.697, 13.629], [1.488, 8.949, 7.246], [4.616, 3.772, 9.455], [8.576, 0.774, 6.094], [6.12, 1.372, 5.413], [6.996, 5.216, 7.375], [7.029, 0.372, 6.349], [2.597, 6.532, 10.617], [2.605, 8.134, 6.36], [6.599, 0.377, 7.973], [6.583, 7.89, 5.903], [1.485, 1.604, 17.939], [8.26, 0.11, 13.213], [6.351, 5.396, 23.761], [1.432, 0.148, 21.955], [4.132, 3.682, 19.663], [2.543, 8.894, 22.237], [9.566, 5.272, 16.248], [9.209, 3.646, 21.756], [3.401, 2.283, 16.522], [1.708, 2.859, 14.675], [5.901, 10.144, 14.294], [9.594, 3.577, 19.605], [3.909, 1.898, 23.725], [1.448, 8.92, 18.582], [-0.044, 0.144, 23.342], [3.962, 0.148, 21.761], [9.157, 1.897, 23.716], [2.546, 1.897, 22.246], [7.793, 5.395, 22.233], [9.156, 5.4, 23.712], [6.352, 8.89, 23.762], [2.816, 2.016, 19.83], [1.1, 1.896, 23.769], [5.208, 0.142, 23.346], [3.959, 3.644, 21.762], [1.153, 7.024, 15.691], [2.771, -0.038, 18.141], [6.678, 3.643, 21.954], [4.079, 7.126, 19.649], [5.206, 7.142, 23.339], [8.112, 6.083, 14.347], [5.207, 3.644, 23.347], [7.795, 1.894, 22.239], [8.125, 5.376, 20.12], [0.579, 3.557, 18.014], [1.429, 3.646, 21.956], [5.333, 1.926, 19.882], [8.029, 8.904, 20.044], [9.206, 7.144, 21.75], [6.679, 0.144, 21.952], [0.075, 5.46, 19.54], [7.977, 7.063, 18.187], [6.754, 1.802, 18.411], [-0.046, 3.645, 23.345], [6.674, 8.916, 18.45], [2.543, 5.397, 22.239], [1.099, 5.398, 23.763], [9.211, 0.149, 21.754], [0.005, 7.479, 17.9], [3.957, 7.143, 21.755], [6.352, 1.892, 23.765], [4.157, 0.168, 19.636], [8.086, 1.802, 20.063], [0.099, 1.807, 19.659], [9.409, 0.131, 19.591], [3.204, 4.302, 17.953], [0.249, -0.035, 18.002], [2.846, 5.396, 20.154], [0.068, 8.886, 20.035], [-0.046, 7.145, 23.337], [0.09, 3.637, 13.797], [1.426, 7.146, 21.945], [3.909, 8.893, 23.712], [7.793, 8.894, 22.231], [6.945, 5.23, 18.42], [5.556, 0.088, 18.188], [6.677, 7.144, 21.944], [1.101, 8.892, 23.762], [9.389, 7.154, 19.677], [9.158, 8.896, 23.707], [3.907, 5.398, 23.717], [5.61, 3.578, 18.024], [5.39, 5.498, 19.668], [6.529, 1.666, 16.34], [1.693, 8.457, 13.286], [8.581, 5.143, 12.308], [8.276, 8.987, 9.314], [3.995, 5.468, 13.571], [4.947, 3.896, 13.126], [2.704, 6.703, 14.444], [8.851, 3.816, 11.163], [8.141, 3.571, 18.194], [9.79, 7.396, 13.212], [0.973, 1.705, 16.015], [8.565, 3.928, 14.465], [4.532, 3.813, 16.09], [2.567, 7.213, 18.221], [7.639, 0.213, 15.362], [2.781, 8.896, 20.142], [5.172, 7.556, 17.853], [9.202, 7.256, 15.98], [2.15, 4.575, 15.537], [5.293, 8.827, 19.96], [3.608, 2.862, 13.865], [6.227, 3.733, 14.474], [1.475, 6.496, 11.812], [8.046, 0.083, 17.979], [1.428, 5.447, 17.745]]}, "run_times": ["melt and quench of 2 cells with the learned potential PET-MAD, 64 runs (170 atoms): 2,707 to 6,638 s each on 4 vCPUs (AMD EPYC, Intel Xeon).", "r²SCAN relaxation, 128 runs (170 atoms): 291 to 1,567 s each on 16 vCPUs (AMD EPYC, Intel Xeon).", "HSE06 single point, 4 runs (170 atoms): 476 to 1,054 s each on 16 vCPUs (AMD EPYC, Intel Xeon)."]}